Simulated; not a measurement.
{"formula": "LiAm3TaO6", "space_group": "R-3c", "property": "band gap", "method": {"name": "HSE06, without phonons or spin–orbit coupling", "program": "our DFT code", "known_error": "We have no test on such magnets, and in our tests on four magnetic dioxides of actinides HSE06 missed the measured gap by 0.3 eV on average."}, "notes": ["With americium this gap may depend on the code: in our one test, of its diiodide, VASP's was 0.4 eV narrower than our DFT code's.", "Spin–orbit coupling, which is left out, splits the 5f bands of americium, and may change this gap markedly.", "HSE06 with spin–orbit coupling isn't set up here for magnets.", "Coordinates of k are in the reciprocal axes of the conventional cell.", "The remaining notes are on the crystal's structure and ground state.", "Nearly all the compounds of Am from which the hull is built are copies of like elements' compounds, so a missing competing phase is likelier than usual.", "A partly filled 5f shell has several states in r²SCAN, and a calculation can end in one that is up to 0.1 eV per atom above the lowest, with another gap and another ranking of the magnetic orders. In our tests against measurement, r²SCAN bound trivalent americium too weakly, by about 0.8 eV for each Am atom, and tetravalent by 0.4. So it can make americium divalent where it really isn't.", "The ground state's moments on americium are the spins alone, without the orbital moments that spin–orbit coupling brings. In trivalent americium, the usual kind, the orbital moment cancels the spin, so americium may really have no moment.", "r²SCAN puts the filled 5f levels of americium too high and the empty ones too low, so the real gap may be much wider than r²SCAN's, as it was by 1.5 to 2 eV in our tests of three dioxides.", "The ground state's two gaps alone don't show whether spin–orbit coupling has inverted the bands.", "r²SCAN can choose the wrong magnetic order, or give one to a crystal that really has none."], "caution": "The crystal's structure or ground state is in some doubt; see the notes after the results.", "values": {"band_gap_eV": 1.37, "gap_type": "indirect", "valence_top_at": "zone-boundary point k = (0.5, 0, 0.5)", "conduction_bottom_at": "zone-boundary point k = (0.5, 0.5, 0)", "least_direct_gap_eV": 1.45, "least_direct_gap_at": "zone-boundary point k = (0.5, 0.5, 0)", "band_gap_with_spin_orbit_eV": null}, "structure": {"cell": {"a": 9.666, "c": 11.196}, "sites": [["Li", "6a", 0, 0, 0.25], ["Am", "18e", 0.3512, 0, 0.25], ["Ta", "6b", 0, 0, 0], ["O", "36f", 0.021, 0.177, 0.3933]], "relaxed_in": "r²SCAN", "starting_structure": "a guess, made by putting other elements into another crystal's structure, with its cell estimated from like compounds, by learned potentials and a fit to DFT's volumes"}, "ground_state": {"method": "r²SCAN", "program": "our DFT code", "energy_above_hull_meV_per_atom": 20, "band_gap_eV": 0.46, "band_gap_with_spin_orbit_eV": 0.22, "magnetic_order": "antiferromagnetic"}, "notes_on_the_results": {"notes": ["The remaining notes are on the crystal's structure and ground state.", "In its magnetic order, a distortion strains the crystal by up to 0.4% and shifts atoms by up to 0.03 Å, which is averaged out in the structure that is given."]}, "run_times": {"this_property": ["Our DFT code, HSE06 single point with band energies (22 atoms, 3×3×3 k-mesh, bands at 5 k-points, spin-polarised): 7.5 min on 16 vCPUs (Intel Xeon).", "Our DFT code, PBEsol+U single point (22 atoms, 12 k-points, spin-polarised): 62 s on 4 vCPUs (Intel Xeon).", "Our DFT code, HSE06 single point (22 atoms, 3×3×3 k-mesh, spin-polarised): 6.3 min on 16 vCPUs (Intel Xeon).", "Together these used 3.7 vCPU-hours."]}}